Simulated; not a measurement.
{"formula": "MgRh2Ga", "space_group": "Fm-3m", "property": "plasma frequency and Fermi velocity", "method": {"name": "r²SCAN", "program": "The DFT code and BoltzTraP2 26.3.1", "known_error": "In our tests on 28 metals, its plasma frequencies missed the measured ones by 13% in the median and were mostly too high, most of all in the magnets Fe and FeSn, at 1.7 and 2.6 times the measured."}, "notes": ["BoltzTraP2 interpolated the bands from 120 irreducible k-points. The sums over the Fermi surface are at 300 K, without spin–orbit coupling. The plasma frequency is Drude's, unscreened. All electrons are taken to have one mean free path λ, which isn't calculated. Correlations that make electrons heavier are left out."], "values": {"plasma_frequency_eV": 6.08, "rms_fermi_velocity_1e5_m_per_s": 8.46, "resistivity_times_mean_free_path_1e-16_ohm_m2": 11.5}, "structure": {"cell": {"a": 6.055}, "sites": [["Mg", "4a", 0, 0, 0], ["Rh", "8c", 0.25, 0.25, 0.25], ["Ga", "4b", 0.5, 0.5, 0.5]], "relaxed_in": "r²SCAN", "starting_structure": "a calculated one from the Open Quantum Materials Database"}, "ground_state": {"method": "r²SCAN", "program": "dft", "energy_above_hull_meV_per_atom": 0, "magnetic_order": "none"}, "notes_on_the_results": {"notes": ["On their own k-mesh, these sums have 0.27 states per eV and atom at the Fermi level."]}, "run_times": {"this_property": ["r²SCAN single point with band energies, 3 runs (4 atoms, 9×9×9 k-mesh): from 5 s (bands at 56 k-points) to 8 s (bands at 320 k-points) on 4 vCPUs (AMD EPYC), summing to 20 s.", "BoltzTraP2, band interpolation and Boltzmann transport, 2 runs (4 atoms, 4 bands): 9 s (56 irreducible k-points) and 9 s (120 irreducible k-points) on 4 vCPUs (AMD EPYC).", "Together these used 2.5 vCPU-minutes."]}}